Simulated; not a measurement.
{"formula": "ScZnAlSn", "space_group": "Pmmm", "property": "optical response and colour of a metal", "method": {"name": "r²SCAN", "program": "dft", "known_error": "In our tests on 21 metals, its reflectance near 633 nm missed the measured one by 4 percentage points in the median, but by 19 to 28 in copper, TiN and AuAl₂, and in an earlier test by 38 in VN."}, "notes": ["The spectrum is that of independent particles, without local fields or spin–orbit coupling. The free electrons' damping isn't calculated, but taken as 0.1 eV. The transitions between bands are smeared by 0.1 eV, and their lifetimes, which would smooth peaks and dips, are left out.", "A reflectance is a flat surface's at normal incidence, and the colour is that of its mirror reflection in daylight. They and ε are means over polarisations. The film is free-standing and has that mean ε, and the sunlight is AM1.5G. The sphere is far smaller than the wavelength, and a value for a range is a mean over photon energy.", "The lowest plasmon is taken as the first energy at which ε₁ rises through zero with an ε₂ under 2, or under 5 if that zero is sharp. The strongest peak of energy loss can lie far higher. Over 8 eV ε₁ often grazes zero, so the plasmon can be many eV wide, and another zero could have counted. Its energy hasn't been tested against measurement.", "The remaining notes are on the crystal's structure and ground state.", "r²SCAN puts grey tin, the reference for Sn, about 0.1 eV per atom too far below white tin, the metal (against the real difference in Mehl et al., arXiv:2010.07168). So a metal's formation energy can be about 0.1 eV too high for each Sn atom, as our fit to measured intermetallics also finds, with a wide scatter. That changes its energy above the hull only where elemental Sn is a competing phase."], "structure": {"cell": {"a": 4.18, "b": 4.207, "c": 4.229}, "sites": [["Sc", "1a", 0, 0, 0], ["Zn", "1g", 0, 0.5, 0.5], ["Al", "1f", 0.5, 0.5, 0], ["Sn", "1d", 0.5, 0, 0.5]], "relaxed_in": "r²SCAN", "starting_structure": "a calculated one from the Alexandria database"}, "values": {"unscreened_plasma_energy_of_free_electrons_eV": 6.05, "least_unscreened_plasma_energy_over_polarisations_eV": 5.9, "polarisation_of_plasmon_and_onset": "none, as they are those of the mean ε", "lowest_plasmon_eV": 14.55, "interband_onset_eV": null, "reflectance_percent": {"450 nm": 64, "550 nm": 64, "633 nm": 62, "650 nm": 61}, "permittivity_at_633_nm": {"ε1": 1.5, "ε2": 34}, "interband_ε2": {"0.5 eV": 24, "0.75 eV": 19, "1 eV": 19, "1.25 eV": 25, "1.5 eV": 27, "2 eV": 34, "3 eV": 15, "5 eV": 10}, "colour_CIELAB": {"L*": 84, "a*": -2, "b*": 0, "C*": 2}, "sunlight_absorbed_by_an_opaque_piece_percent": 37, "daylight_through_a_10_nm_film_percent": 13, "width_of_hyperbolic_range_eV": 0.0, "absorption_of_a_small_sphere_in_water_um2_per_um3": {"400 to 700 nm": 11, "700 to 1350 nm": 4.9}, "mean_interband_ε2_from_800_to_2500_nm": 22}, "ground_state": {"method": "r²SCAN", "program": "dft", "energy_above_hull_meV_per_atom": 58, "magnetic_order": "none"}, "notes_on_the_results": {"notes": ["The free electrons' plasma energy is 6.05 eV (6.0 along a, 6.3 along b and 5.9 along c). The mean ε₁ first rises through zero at 1.15 eV, but with an ε₂ of 25 that is too damped to count as a plasmon. The lowest zero that is sharp, or has little loss, is the plasmon at 14.55 eV.", "Up to 8 eV, the mean ε₂ of the transitions between bands has a local peak of 34 at 2.0 eV. It is already over 1 at 0.3 eV, the lowest energy that is looked at, so no onset is given. A clear window, in which it stays under 1 just above the plasmon, is looked for only where the plasmon lies under 5 eV.", "At 633 nm, by axis, ε is −0.61 + 28i along a, 8.2 + 40i along b and −3.0 + 33i along c. Depending on the polarisation, it reflects 60% along a, 62% along b and 63% along c, a contrast of 4 points by the unrounded values.", "The absorption of a small sphere of it in water has no strong, clear peak between 0.5 and 5 eV, but rises to 47 μm² per μm³ by 5 eV. The sphere's plasmon needs ε₁ near −3.5 and a small ε₂.", "From 1.82 eV to 2.08 eV, ε₁ is negative for one polarisation and positive for another, and that is the widest of several such stretches. But to count as hyperbolic it has to be larger in size than ε₂ in both, and no such range is 0.05 eV wide. Within that stretch it comes nearest at 2.00 eV, where ε is −1.0 + 28i along a, 5.4 + 41i along b and −4.1 + 33i along c."]}, "run_times": {"this_property": ["r²SCAN single point with independent-particle optics (4 atoms, 810 k-points, 405-point k-mesh for the optics, 49 bands, k·p interpolation between the k-points): 36 s on 4 vCPUs (AMD EPYC)."]}}